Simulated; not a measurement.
{"formula": "Mn2AlSi", "space_group": "I4/mmm", "property": "altermagnetism and spin splitting", "method": {"name": "r²SCAN", "program": "dft", "known_error": "Its classing of a given order agreed with a second analysis for all 137 antiferromagnets in our tests, so it is as sure as the calculated order and structure."}, "notes": ["These values belong to the calculated collinear order, which may well not be the real one, and another order would have others.", "The remaining notes are on the crystal's structure and ground state.", "r²SCAN can give a metal moments that are too large, or that the real one lacks, and can choose the wrong order."], "values": {"is_altermagnet": false, "largest_spin_moment_within_a_sphere_μB": 2.98}, "structure": {"cell": {"a": 3.781, "c": 7.2}, "sites": [["Mn", "4d", 0, 0.5, 0.25], ["Al", "2a", 0, 0, 0], ["Si", "2b", 0, 0, 0.5]], "relaxed_in": "r²SCAN", "starting_structure": "a calculated one from the Alexandria database"}, "ground_state": {"method": "r²SCAN", "program": "dft", "energy_above_hull_meV_per_atom": 33, "magnetic_order": "antiferromagnetic"}, "notes_on_the_results": {"notes": ["In the calculated order, spins are parallel out to 2.67 Å, and opposed in all of the Mn–Mn pairs at 3.60 Å and in none at 3.78 Å. The real crystal's pattern can be another.", "It isn't an altermagnet, since a translation takes one spin's atoms to the other's, which makes the two spins' bands the same at every k-point. None of the orders that were searched is one."]}}